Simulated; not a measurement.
{"conductor": "TiN (rock salt)", "boundary": "Σ29 (520)[001] symmetric tilt boundary", "disorientation_deg": 43.6, "series": ["The resistance of grain boundaries in TiN (rock salt): symmetric tilt about [001]", "The resistance of the Σ29 (520)[001] symmetric tilt boundary in cubic conductors"], "method": "Landauer transmission at zero bias between two semi-infinite perfect crystals, from plane-wave PAW DFT in our DFT code, in r²SCAN, PBEsol and LAK (the meta-GGA of Lebeda, Aschebrock and Kümmel), all on one structure. The junction's potential comes from a slab of 246 atoms, with about 15 Å or more of each crystal, k-points that span 57 Å or more, Fermi–Dirac occupations at 300 K and no search for lower electronic states. Each crystal's potential comes from a bulk run of its own. The plane waves fade out smoothly around 510 eV in r²SCAN, 480 eV in PBEsol and 570 eV in LAK. The conductance per area, G, is averaged over the electrons' energies at 300 K, with the atoms at rest, and is summed over 302 inequivalent k-points in r²SCAN, which the program refined. With G₁ and G₂ the perfect crystals' ballistic conductances, the specific resistance is 1/G − (1/G₁ + 1/G₂)/2, a formula that takes the arriving electrons' directions to be randomised. 1 fΩ m² is 10⁻¹⁵ Ω m². In r²SCAN, PBEsol and LAK we left out the program's second self-consistent run, at 300 K and on refined k-points.", "structure_found_by": "The clean boundary is flat, ordered and at 0 K. 544 trials on interatomic potentials, ranked by the learned potential PET-MAD, proposed its forms, at the crystal's own composition. r²SCAN relaxed the best in a periodic bicrystal, whose boundaries are about 13 Å apart, and this is the lowest that ended soundly, or the simplest that ties with it. It was then set between two perfect crystals at r²SCAN's lattice, which were held at the offset of that bicrystal's grains, and r²SCAN relaxed the 19 Å between them again, in a slab with about 7 Å or more of each.", "tests": "On 15 ordered grain boundaries in 11 conductors, 25 Å of each crystal in the slab changed the resistance by at most 0.5%. Relaxing a region about 10 Å thicker around each of those boundaries changed its resistance by at most 2%. As a second code, SIESTA with TBtrans repeated 200 of our smaller ordered boundaries in PBEsol, on the same structures and by the same formula. Of those, 95 had a guest, and 183 were drawn at random. It gave no result on 2 more. Our DFT code's whole resistance differed from SIESTA's by a median 1.3%, and by at most 20%.", "lab_check": "We found no usable measurement of the resistance of a boundary or fault in such a compound. On elemental metals' clean boundaries this method missed its lab check, as in earlier studies, since real polycrystals resisted up to several times as much.", "doubts": ["Some of these results are doubtful; see the notes after them."], "results": {"r²SCAN": {"specific_resistance_fOhm_m2": 1.53, "conductance_per_fOhm_m2": 0.4228, "perfect_crystal's_ballistic_conductance_per_fOhm_m2": 1.2, "percent_of_channels_reflected": 64.9, "program's_estimate_of_the_k_sum's_error_in_the_conductance_percent": 0.7}, "PBEsol": {"specific_resistance_fOhm_m2": 1.48, "conductance_per_fOhm_m2": 0.4326, "perfect_crystal's_ballistic_conductance_per_fOhm_m2": 1.2, "percent_of_channels_reflected": 64.0, "program's_estimate_of_the_k_sum's_error_in_the_conductance_percent": 0.6}, "LAK": {"specific_resistance_fOhm_m2": 1.55, "conductance_per_fOhm_m2": 0.4201, "perfect_crystal's_ballistic_conductance_per_fOhm_m2": 1.21, "percent_of_channels_reflected": 65.2, "program's_estimate_of_the_k_sum's_error_in_the_conductance_percent": 0.7}}, "range_across_methods_as_percent_of_their_mean": 4.8, "resistivity_that_one_such_boundary_across_a_line_every_10_nm_would_add_uOhm_cm": {"r²SCAN": 15.3, "PBEsol": 14.8, "LAK": 15.5}, "copper_calculated_likewise": {"boundary": "Σ5 (210)[001] symmetric tilt boundary", "specific_resistance_fOhm_m2": {"r²SCAN": 0.142, "PBEsol": 0.14, "LAK": 0.146}, "this_boundary's_over_that": {"r²SCAN": 11, "PBEsol": 11, "LAK": 11}}, "the_boundary": {"about": "In r²SCAN, for the clean boundary in the periodic bicrystal. A bond joins unlike atoms within 2.64 Å. An atom is disturbed if its neighbours lie, as a root mean square, over a tenth of the shortest bond from their places in either grain.", "lattice_constants_A": [4.232, 4.232, 4.232], "energy_J_m2": 1.987, "excess_volume_A3_per_A2": 0.76, "repeat's_area_A2": 48.2, "the_boundary's_plane_is": "no mirror or glide plane", "disturbed_atoms_per_nm2": 58.1, "net_bonds_missing_per_nm2": 16.6, "shortest_distances_A": {"bicrystal": {"N–N": 2.73, "N–Ti": 1.95, "Ti–Ti": 2.81}, "bulk": {"N–N": 2.99, "N–Ti": 2.12, "Ti–Ti": 2.99}}}, "its_electrons": {"method": "r²SCAN", "percent_reflected_at_0.15_eV_below_the_Fermi_level_at_it_and_0.15_eV_above": [65, 65, 65], "least_and_most_Bader_charge_e": {"between_the_crystals": {"N": [-1.88, -1.69], "Ti": [1.61, 1.93]}, "in_the_lower_crystal": {"N": -1.83, "Ti": 1.83}}}, "structure": {"repeat_in_the_plane_A": [[4.2322, 0.0, 0.0], [2.1161, 11.3955, 0.0]], "lower_crystal": {"fills_the_heights_below_A": 3.418, "vectors_A": [[-4.2322, 0.0, 0.0], [-2.1161, -11.3955, 0.0], [2.1161, 4.7154, 0.3929]], "atoms_A": [["Ti", 3.174, 5.92, 6.365], ["N", 5.29, 4.741, 9.115]]}, "atoms_between_A": [["N", 5.29, 7.094, 3.607], ["Ti", 3.174, 7.087, 3.616], ["N", 1.058, 0.426, 4.015], ["Ti", 3.174, 0.426, 4.001], ["N", 3.174, 5.131, 4.406], ["Ti", 1.058, 5.138, 4.409], ["N", 5.29, 9.851, 4.784], ["Ti", 3.174, 9.851, 4.776], ["N", 1.058, 3.174, 5.202], ["Ti", 3.174, 3.164, 5.164], ["N", 3.174, 7.882, 5.576], ["Ti", 5.29, 7.882, 5.566], ["N", 3.174, 1.211, 5.968], ["Ti", 1.058, 1.208, 6.001], ["N", 5.29, 5.911, 6.353], ["Ti", 3.174, 5.908, 6.378], ["Ti", 5.29, 10.636, 6.714], ["N", 3.174, 10.646, 6.76], ["N", 3.174, 3.955, 7.183], ["Ti", 1.058, 3.963, 7.19], ["N", 5.29, 8.666, 7.506], ["Ti", 3.174, 8.695, 7.525], ["Ti", 3.174, 1.982, 7.938], ["N", 1.058, 2.002, 7.968], ["Ti", 5.29, 6.677, 8.286], ["N", 3.174, 6.7, 8.327], ["N", 3.174, 0.04, 8.728], ["Ti", 1.058, 0.052, 8.732], ["N", 1.058, 4.726, 9.16], ["Ti", 3.174, 4.719, 9.252], ["Ti", 5.29, 9.457, 9.455], ["N", 3.174, 9.493, 9.46], ["Ti", 1.058, 2.713, 9.83], ["N", 3.174, 2.749, 9.929], ["Ti", 3.174, 7.565, 10.22], ["N", 5.29, 7.541, 10.264], ["N", 1.058, 0.87, 10.83], ["Ti", 3.174, 0.903, 10.928], ["Ti", 5.29, 5.743, 11.019], ["N", 3.174, 5.595, 11.102], ["Ti", 3.174, 10.236, 11.32], ["N", 5.29, 10.243, 11.337], ["N", 3.174, 8.446, 12.335], ["Ti", 5.29, 8.58, 12.523], ["Ti", 3.174, 6.458, 12.85], ["N", 5.29, 6.444, 12.892], ["N", 3.174, 1.364, 12.915], ["Ti", 1.058, 1.345, 12.956], ["N", 1.058, 3.23, 13.744], ["Ti", 3.174, 3.189, 13.884], ["N", 5.29, 9.733, 14.167], ["Ti", 3.174, 9.779, 14.185], ["Ti", 1.058, 5.219, 14.54], ["N", 3.174, 5.198, 14.559], ["Ti", 3.174, 0.334, 14.803], ["N", 1.058, 0.37, 14.843], ["N", 5.29, 7.017, 15.565], ["Ti", 3.174, 7.005, 15.622], ["N", 3.174, 2.351, 15.683], ["Ti", 1.058, 2.335, 15.729], ["N", 3.174, 9.002, 16.113], ["Ti", 5.29, 8.961, 16.114], ["Ti", 3.174, 4.318, 16.541], ["N", 1.058, 4.297, 16.549], ["Ti", 3.174, 10.974, 16.854], ["N", 5.29, 10.973, 16.867], ["N", 3.174, 6.246, 17.421], ["Ti", 5.29, 6.23, 17.438], ["Ti", 3.174, 1.564, 17.646], ["N", 1.058, 1.542, 17.692], ["Ti", 3.174, 8.26, 18.154], ["N", 5.29, 8.233, 18.152], ["N", 3.174, 3.497, 18.511], ["Ti", 1.058, 3.486, 18.538], ["N", 3.174, 10.211, 18.874], ["Ti", 5.29, 10.201, 18.904], ["N", 1.058, 5.455, 19.347], ["Ti", 3.174, 5.46, 19.318], ["N", 3.174, 0.766, 19.65], ["Ti", 1.058, 0.749, 19.671], ["N", 3.174, 7.438, 20.107], ["Ti", 5.29, 7.438, 20.131], ["N", 1.058, 2.711, 20.471], ["Ti", 3.174, 2.691, 20.484], ["N", 5.29, 9.411, 20.866], ["Ti", 3.174, 9.411, 20.879], ["N", 3.174, 4.681, 21.273], ["Ti", 1.058, 4.684, 21.264], ["N", 3.174, 11.372, 21.646], ["Ti", 5.29, 11.368, 21.653], ["N", 5.29, 6.649, 22.075], ["Ti", 3.174, 6.659, 22.079], ["N", 3.174, 1.934, 22.45], ["Ti", 1.058, 1.94, 22.412]], "upper_crystal": {"fills_the_heights_above_A": 22.641, "vectors_A": [[4.2322, 0.0, 0.0], [2.1161, 11.3955, 0.0], [-2.1161, -4.7154, 0.3929]], "atoms_A": [["Ti", 3.174, 5.475, 19.301], ["N", 1.058, 6.654, 22.052]]}}, "notes_on_the_results": {"doubts": ["In the transmission's longer slab r²SCAN leaves a force of 0.19 eV/Å on a relaxed atom."]}, "run_times": ["r²SCAN relaxation between two leads, in our DFT code (166 atoms): 320 s on 32 vCPUs (AMD EPYC 9755).", "r²SCAN transmission in our DFT code (246 atoms): 2,831 s on 32 vCPUs (AMD EPYC).", "PBEsol transmission in our DFT code (246 atoms): 5,556 s on 32 vCPUs (Intel Xeon).", "LAK transmission in our DFT code (246 atoms): 5,067 s on 32 vCPUs (AMD EPYC)."]}